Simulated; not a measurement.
{"formula": "PuCu2", "space_group": "Imma", "property": "relaxed structure and formation energy", "method": {"name": "r²SCAN", "program": "dft", "known_error": "On compounds of Pa to Cm in our tests, with or without rVV10, it missed over 50 measured formation enthalpies by 0.07 to 0.08 eV per atom and 147 volumes by 2.2% on average."}, "notes": ["A learned potential took the relaxation's first steps, and DFT finished it. No distortion of lower symmetry was looked for, except any that an order of spins or orbitals brings, so the crystal may be unstable against one.", "The values with spin–orbit coupling rest on a further run, with no atom moved and the spins started along c. All the others leave it out. With Pa to Cm we haven't tested the coupling's effect on the formation energy, which can differ much between functionals.", "The hull is built from a list of measured and predicted phases of these elements, in the same method. Most of those were relaxed by a learned potential and then loosely by DFT, which in a few left the potential's cell as it was.", "In our tests the cohesive energies of 22 transition metals missed by 0.4 eV per atom on average, and a compound carries its elements' errors in proportion.", "In our tests the cohesive energies of Th to Cm missed by up to 1 eV per atom.", "The density takes Pu's mass number as 244.", "The states at the Fermi level are averaged over about 0.1 eV.", "The formation energy is relative to distorted δ-Pu (not its usual form, antiferromagnetic in r²SCAN, unlike the real metal) and fcc Cu.", "A real form can lie above another if it is made at high pressure or temperature. DFT can also misrank two forms, as r²SCAN puts rutile above anatase, and hcp Co above bcc.", "A partly filled 5f shell has several states in r²SCAN, and a calculation can end in one that is up to 0.1 eV per atom above the lowest, with another gap and another ranking of the magnetic orders. In our tests, r²SCAN's volumes for metals with moments on plutonium ran from 6% too small to 10% too large.", "The moments on plutonium are the spins alone, without the orbital moment, which opposes the spin and is usually as large or larger. The real moments on plutonium, and their order, may be quite different, and in many such metals they vanish. With five 5f electrons plutonium's real moment is about 1 μB at most, and with six it is zero, so a larger spin here doesn't mean a larger real moment.", "Plutonium has no stable isotope, so this crystal is radioactive.", "DFT can miss strong correlation in the 5f bands of plutonium, so the real states at the Fermi level may be quite different.", "r²SCAN can give a metal moments that are too large, or that the real one lacks, and can choose the wrong order."], "caution": "Some of these results are doubtful; see the notes after them.", "structure": {"cell": {"a": 4.393, "b": 6.699, "c": 7.244}, "sites": [["Pu", "4e", 0, 0.25, 0.0448], ["Cu", "8h", 0, 0.0543, 0.6655]], "relaxed_in": "r²SCAN", "before_relaxation": {"source": "a calculated one from the Materials Project", "space_group": "Imma", "cell": {"a": 4.351, "b": 6.646, "c": 7.391}, "sites": [["Pu", "4e", 0, 0.25, 0.0487], ["Cu", "8h", 0, 0.058, 0.6633]]}}, "values": {"formation_energy_eV_per_atom": -0.099, "energy_above_hull_meV_per_atom": 6, "cohesive_energy_eV_per_atom": 3.77, "band_gap_eV": 0.0, "states_at_fermi_level_per_eV_per_atom": 0.72, "unenhanced_sommerfeld_coefficient_mJ_per_K2_per_mol_of_atoms": 1.7, "density_g_per_cm3": 11.56, "volume_Å3_per_atom": 17.77, "magnetic_order": "antiferromagnetic", "kind_of_order_is_decided_in_this_method": true, "net_moment_μB_per_formula_unit": 0.0, "formation_energy_with_spin_orbit_eV_per_atom": -0.097, "band_gap_with_spin_orbit_eV": 0.0, "states_at_fermi_level_with_spin_orbit_per_eV_per_atom": 0.84, "dimensions_of_bonding": 3, "is_polar": false, "nearest_neighbours_Å": {"Cu–Cu": 2.51, "Pu–Cu": 2.93}, "neighbours": {"Pu": "12 Cu at 2.93 to 3.12 Å and 2 Pu at 3.41 Å", "Cu": "4 Cu (3 at 2.51 and 1 at 2.62 Å) and 6 Pu at 2.93 to 3.12 Å"}, "lowest_mixture_of_other_formulas": [{"formula": "PuCu3", "space_group": "R-3m", "share_of_atoms": 0.889, "formation_energy_eV_per_atom": -0.084, "structure_is_from": "Alexandria"}, {"formula": "Pu", "space_group": "C2/m", "share_of_atoms": 0.111, "formation_energy_eV_per_atom": -0.025, "lies_below_the_elements_reference": true, "structure_is_from": "the Materials Project"}], "energy_above_that_mixture_meV_per_atom": -22}, "notes_on_the_results": {"notes": ["The crystal lies 6 meV per atom above another structure of this formula, one from Alexandria in space group P6_3/mmc. That structure has a formation energy of −0.105 eV per atom and 16.5 Å³ per atom, and is listed with 12 atoms in its primitive cell. On its own mesh of k-points, that structure's gap is zero in r²SCAN.", "The relaxed crystal is itself among the listed phases, one from the Materials Project, and the Materials Project or the COD lists a sample in its space group.", "In its magnetic order, a distortion shifts atoms by up to 0.02 Å, which is averaged out in the structure that is given."]}, "run_times": {"relaxation_and_ground_state": ["r²SCAN single point, 5 runs (6 atoms, spin-polarised): from 31 s (96 k-points) to 1.9 min (864 k-points) on 4 vCPUs (AMD EPYC), summing to 6.1 min.", "r²SCAN single point, 13 runs (spin-polarised): from 36 s (12 atoms, 250 k-points, light settings) to 3.3 min (24 atoms, 216 k-points) on 16 vCPUs (AMD EPYC), summing to 24 min.", "r²SCAN relaxation, 6 runs (spin-polarised): from 32 s (6 atoms, 360 k-points, 2 steps) to 5.8 min (24 atoms, 96 k-points, 7 steps) on 16 vCPUs (AMD EPYC), summing to 16 min.", "r²SCAN single point with band energies (24 atoms, 216 k-points, bands at 126 k-points, spin-polarised): 3.8 min on 16 vCPUs (AMD EPYC).", "r²SCAN single point with density of states (24 atoms, 54 k-points, 432-point k-mesh for the density of states, spin-polarised): 85 s on 16 vCPUs (AMD EPYC).", "r²SCAN+SOC single point with density of states (24 atoms, 54 k-points, 432-point k-mesh for the density of states): 47 min on 16 vCPUs (AMD EPYC).", "Together these used 25 vCPU-hours."]}}